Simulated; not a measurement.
{"formula": "AuBe5", "space_group": "F-43m", "property": "Bader charges", "method": {"name": "r²SCAN, with Bader's analysis of the density", "program": "our DFT code", "known_error": "In our tests on over 100 crystals, our DFT code's and VASP's mean charges of an element differed by 0.01 e in the median, and by about 0.3 e at most, in perchlorates, where our DFT code's match a calculation with all the electrons."}, "notes": ["Sites are numbered by element in the order of the structure's list, and are given only where an element's atoms differ by 0.05 e or more.", "A Bader charge is not an oxidation state: in a salt it's usually smaller, and in an alloy it also counts how the atoms share the space.", "Our own script averages the atoms' charges, and gives any maximum of the density on a bond between two like atoms of a non-metal or metalloid to those atoms.", "Electrons between the atoms, as in an electride, count as an atom's unless the density has a maximum there.", "The values leave out spin–orbit coupling."], "structure": {"cell": {"a": 6.099}, "sites": [["Au", "4a", 0, 0, 0], ["Be", "4c", 0.25, 0.25, 0.25], ["Be", "16e", 0.6247, 0.6247, 0.6247]], "relaxed_in": "r²SCAN", "starting_structure": "a measured one from the Crystallography Open Database"}, "values": {"mean_charges_e": {"Au": -3.23, "Be": 1.42}, "charges_of_unlike_sites_e": {"Be1": 1.35, "Be2": 1.44}, "mean_basin_volumes_Å3": {"Au": 28.4, "Be": 2.7}, "electrons_outside_the_atoms_per_formula_unit": 3.89}, "ground_state": {"method": "r²SCAN", "program": "our DFT code", "energy_above_hull_meV_per_atom": 0, "magnetic_order": "none"}, "notes_on_the_results": {"notes": ["The density has maxima away from the nuclei, whose 3.89 electrons per formula unit belong to no atom.", "The basins leave out 26% of the cell, where the density is under 0.001 electrons per bohr³ or belongs to no atom."]}, "run_times": {"this_property": ["Our DFT code, r²SCAN single point with Bader charges (6 atoms, 12×12×12 k-mesh): 52 s on 4 vCPUs (AMD EPYC)."]}}